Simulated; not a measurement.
{"formula": "Sr2Zn3Al4Ge", "space_group": "P-4m2", "property": "relaxed structure and formation energy", "method": {"name": "r²SCAN", "program": "dft", "known_error": "On alloys and other crystals with few anions or none in our tests, it missed measured formation enthalpies by 0.05 eV per atom and volumes by 1.5% on average. Its competing phases and elements may have used any of our builds. Put on one zero, their energies agreed within 0.13 meV per atom in nine of ten, but about one magnetic run in fifty ended in another state."}, "notes": ["A learned potential took the relaxation's first steps, and DFT finished it. No distortion of lower symmetry was looked for, except any that an order of spins or orbitals brings, so the crystal may be unstable against one.", "The hull is built from a list of measured and predicted phases of these elements, in the same method. Most of those were relaxed by a learned potential and then loosely by DFT, which in a few left the potential's cell as it was.", "The states at the Fermi level are averaged over about 0.1 eV.", "A label such as Zn1 counts that element's sites, in the structure's order.", "The formation energy is relative to fcc Sr (ferromagnetic in r²SCAN, unlike the real metal; the moments lower that metal by about 8 meV per Sr atom), hcp Zn, fcc Al and diamond Ge.", "Our list of phases has no other structure of this formula, so none was compared."], "values": {"formation_energy_eV_per_atom": -0.317, "energy_above_hull_meV_per_atom": 52, "cohesive_energy_eV_per_atom": 2.94, "band_gap_eV": 0.0, "states_at_fermi_level_per_eV_per_atom": 0.28, "unenhanced_sommerfeld_coefficient_mJ_per_K2_per_mol_of_atoms": 0.66, "density_g_per_cm3": 4.42, "volume_Å3_per_atom": 20.72, "magnetic_order": "none", "dimensions_of_bonding": 3, "is_polar": false, "nearest_neighbours_Å": {"Zn–Al": 2.56, "Al–Ge": 2.61, "Sr–Al": 3.32}, "neighbours": {"Sr": "8 Al (4 at 3.32 and 4 at 3.53 Å), 6 Zn (4 at 3.33 and 2 at 3.47 Å) and 2 Ge at 3.47 Å", "Zn1": "4 Al at 2.61 Å, 4 Ge at 3.07 Å and 4 Sr at 3.47 Å [distorted cuboctahedron]", "Zn2": "5 Al (1 at 2.56 and 4 at 2.63 Å) and 4 Sr at 3.33 Å", "Al1 and Al2": "4 Zn at 2.63 Å, 4 Al at 3.07 Å and 4 Sr at 3.53 Å [distorted cuboctahedron]", "Al3": "3 Zn (1 at 2.56 and 2 at 2.61 Å), 2 Ge at 2.61 Å and 4 Sr at 3.32 Å", "Ge": "4 Al at 2.61 Å, 4 Zn at 3.07 Å and 4 Sr at 3.47 Å [distorted cuboctahedron]"}, "lowest_mixture_of_other_formulas": [{"formula": "SrZn2Al2", "space_group": "I4/mmm", "share_of_atoms": 0.75, "formation_energy_eV_per_atom": -0.329, "structure_is_by_analogy": true}, {"formula": "SrAl2Ge2", "space_group": "P-3m1", "share_of_atoms": 0.25, "formation_energy_eV_per_atom": -0.489, "structure_is_from": "the Materials Project"}], "energy_above_that_mixture_meV_per_atom": 52}, "structure": {"cell": {"a": 4.344, "c": 10.982}, "sites": [["Sr", "2g", 0, 0.5, 0.2469], ["Zn", "1a", 0, 0, 0], ["Zn", "2g", 0, 0.5, 0.6352], ["Al", "1c", 0.5, 0.5, 0.5], ["Al", "1d", 0, 0, 0.5], ["Al", "2g", 0, 0.5, 0.8679], ["Ge", "1b", 0.5, 0.5, 0]], "relaxed_in": "r²SCAN", "before_relaxation": {"source": "a calculated one from the Alexandria database", "space_group": "P-4m2", "cell": {"a": 4.371, "c": 11.078}, "sites": [["Sr", "2g", 0, 0.5, 0.2476], ["Zn", "1a", 0, 0, 0], ["Zn", "2g", 0, 0.5, 0.6357], ["Al", "1c", 0.5, 0.5, 0.5], ["Al", "1d", 0, 0, 0.5], ["Al", "2g", 0, 0.5, 0.8668], ["Ge", "1b", 0.5, 0.5, 0]]}}, "notes_on_the_results": {"notes": ["No lower state came from starting with parallel spins."]}, "run_times": {"relaxation_and_ground_state": ["The learned potential PET-MAD, first guess at the structure, which DFT may not use (10 atoms): 16 s on 4 vCPUs (AMD EPYC).", "r²SCAN single point, 5 runs (10 atoms): from 8 s (144 k-points, light settings) to 22 s (64 k-points, spin-polarised) on 4 vCPUs (AMD EPYC), summing to 81 s.", "r²SCAN relaxation (10 atoms, 196 k-points, 5 steps): 7 s on 16 vCPUs (AMD EPYC).", "r²SCAN single point with band energies (10 atoms, 256 k-points, bands at 121 k-points): 7 s on 16 vCPUs (AMD EPYC).", "Together these used 10 vCPU-minutes."]}}